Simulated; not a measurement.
{"formula": "Hf2V4Ge3C3", "space_group": "C2/c", "property": "orbital make-up of the electronic states", "method": {"name": "r²SCAN, with Löwdin's projections of the states", "program": "our DFT code", "known_error": "In our tests on 61 crystals, our DFT code and VASP agreed within 0.05 eV on a centre and 1 point on a share nine times in ten, but another choice of orbitals often changes a share by 10 to 60% of itself, and typically moves a centre by 0.1 eV, or by 0.3 for an early metal's d and 0.7 for a metal's p."}, "notes": ["Our DFT code projects the states on free atoms' orbitals, made orthogonal by Löwdin's method, and our own script averages over energy, so counts and shares are approximate.", "A shell's centre is the mean energy of the middle 80% of its filled states, over all its element's atoms, and its marks are the means around their 10% and 90% points. Its count includes its share of the bonds, so a formally empty shell has one too.", "Energies are from the Fermi level, and states are counted down to −17 eV. A shell may have gaps between its marks, so its centre is a mean and needn't be a level. Weight in a distant band can pull a mark far out, and the centre too.", "Densities of states are of both spins, and are converged to about 5%, except beside narrow peaks and in dips. Those at the Fermi level are averaged over about 0.1 eV, so beside a steep edge they take in its tail.", "The rest of the states lies in shells that aren't named, such as most elements' outer s, or in no orbital, as between the atoms. Most metals' empty p shells aren't projected on, so their neighbours' counts and shares take in part of that weight.", "These states are calculated without spin–orbit coupling, which would split Hf 5d."], "structure": {"cell": {"a": 9.245, "b": 5.349, "c": 12.975, "beta": 104.03}, "sites": [["Hf", "8f", 0.0452, 0.0811, 0.8942], ["V", "8f", 0.1118, 0.4132, 0.0813], ["V", "8f", 0.2237, 0.4199, 0.4185], ["Ge", "4e", 0, 0.5161, 0.25], ["Ge", "8f", 0.2005, 0.1158, 0.2515], ["C", "4c", 0.25, 0.25, 0], ["C", "8f", 0.0853, 0.2557, 0.4997]], "relaxed_in": "r²SCAN", "starting_structure": "a calculated one from the Open Quantum Materials Database"}, "values": {"filled_shells": {"Hf 5d": {"electrons_per_atom": 3.1, "centre_eV": null, "lower_mark_eV": null, "upper_mark_eV": -0.7}, "V 3d": {"electrons_per_atom": 3.9, "centre_eV": -2.6, "lower_mark_eV": -6.5, "upper_mark_eV": -0.3}, "Ge 4s": {"electrons_per_atom": 1.4, "centre_eV": -9.13, "lower_mark_eV": -11.8, "upper_mark_eV": -4.4}, "Ge 4p": {"electrons_per_atom": 2.9, "centre_eV": -3.82, "lower_mark_eV": null, "upper_mark_eV": -1.4}, "C 2p": {"electrons_per_atom": 3.3, "centre_eV": -4.34, "lower_mark_eV": -5.9, "upper_mark_eV": -3.0}}, "states_at_the_fermi_level_per_eV_per_atom": 0.59, "mean_states_per_eV_per_atom_in_ranges_from_the_fermi_level": {"−1.5 to 0 eV": 0.44, "−0.3 to 0 eV": 0.64, "0 to 0.3 eV": 0.56, "0 to 1.5 eV": 0.63}, "shares_at_the_fermi_level_percent": {"V 3d": 72, "Hf 5d": 13, "Ge 4p": 8, "C 2p": 3, "Ge 4s": 1, "the rest": 3}, "states_at_the_fermi_level_per_eV_per_atom_of_its_element": {"Hf 5d": 0.45, "V 3d": 1.27, "Ge 4s": 0.029, "Ge 4p": 0.19, "C 2p": 0.072}}, "ground_state": {"method": "r²SCAN", "program": "our DFT code", "energy_above_hull_meV_per_atom": 33, "magnetic_order": "none"}, "notes_on_the_results": {"notes": ["Part of Hf 5d lies far down, among the s bands, which pull its lower mark down to −9.9 eV, and can pull its centre too, which comes out at −3.71 eV, so neither is given as a value.", "Part of Ge 4p lies far down, among the s bands, which pull its lower mark down to −8.5 eV, so that isn't given as a value.", "Within 1.5 eV of the Fermi level the density of states, per eV and atom and averaged over about 0.1 eV, is highest (0.83) at the upper end of that range. Within 1.5 eV of the Fermi level it is lowest (0.31) at −1.20 eV."]}, "run_times": {"this_property": ["Our DFT code, r²SCAN single point with density of states (24 atoms, 8×8×8 k-mesh, 15×15×15 k-mesh for the density of states): 8.7 min on 16 vCPUs (Intel Xeon)."]}}